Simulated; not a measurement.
{"formula": "ZnBe3Te4", "space_group": "P-43m", "property": "point defect", "of": {"defect": "Zn on Be's site"}, "method": {"name": "HSE06 supercell at one k-point, with the atoms held where r²SCAN left them after a search in PBEsol, and corrected for its size", "program": "VASP 6.6.1, with our DFT code for the band gap and the permittivities, and pydefect 0.10.1 for the correction", "known_error": "This sort of defect wasn't checked systematically, but donors' levels deeper than 0.1 eV were 0.3 eV from measured ones on average, and anion vacancies' 0.5 eV."}, "notes": ["Charges from +2 to −2 were calculated, in a supercell of 48 atoms whose images lie 10.0 Å apart. There, at one mean-value k-point, away from Γ, VASP relaxed twelve defect structures with PBEsol, and then, with r²SCAN, the best at each charge that the defect held. A relaxation stops, often at its first step in the second functional, once it is predicted to gain under 4 meV more in the first or 8 meV in the second, and that gain is counted. One that runs out of steps may have up to 50 meV left. The size correction (after Kumagai and Oba) uses a static permittivity of 8.8.", "An electron that might trap itself beside it wasn't sought. Only the nearest neighbours are listed, so longer bonds may be left out.", "The remaining notes are on the crystal's structure and ground state.", "The gap in r²SCAN is typically 20 to 30% too narrow, by our tests.", "With spin–orbit coupling a gap in r²SCAN is usually too narrow, so it needn't be nearer the real one than the gap without."], "caution": "Some of these results are doubtful; see the notes after them.", "values": {"host_band_gap_eV": 2.71, "stable_charges": [0], "transition_levels": []}, "structure": {"cell": {"a": 5.777}, "sites": [["Zn", "1a", 0, 0, 0], ["Be", "3c", 0, 0.5, 0.5], ["Te", "4e", 0.2595, 0.2595, 0.2595]], "relaxed_in": "r²SCAN", "starting_structure": "a calculated one, made by putting other elements into a structure from the Materials Project or the Crystallography Open Database and relaxing it with the learned potential PET-OMat"}, "ground_state": {"method": "r²SCAN", "program": "our DFT code", "energy_above_hull_meV_per_atom": 17, "magnetic_order": "none"}, "notes_on_the_results": {"notes": ["VASP then ran HSE06 on one of the defect's structures and on the perfect cell, with the atoms held. Those are the states that were stable in r²SCAN or might become so, and the hybrid hasn't tested any other charge. The valence-band top is the perfect cell's highest level, moved by r²SCAN's step from its k-point to the true top, and the gap of 2.7 eV is HSE06's by our DFT code. These values leave out spin–orbit coupling, which narrows the ground state's gap by 0.28 eV.", "The defect is neutral at every Fermi level, with no level found in the gap. No positive state was found to be stable in the gap. No negative state was found to be stable in the gap.", "Counting from the valence-band top, the study from r²SCAN's energies, in the same gap, has no level in the gap.", "At a charge of 0, it has 4 Te at 2.62 Å, where Be had 4 Te at 2.47 Å.", "HSE06 often makes so wide a gap too narrow, by a few tenths of an eV or, in the widest, by over 2 eV, so levels may lie further from one edge or both than is given, and one just inside the true gap may be missed."]}, "run_times": {"this_property": ["Our DFT code, r²SCAN single point (8 atoms, 54 k-points): 6 s on 4 vCPUs (AMD EPYC).", "Our DFT code, HSE06 single point (8 atoms, 54 k-points): 15 s on 16 vCPUs (AMD EPYC).", "Our DFT code, r²SCAN single point with band energies (8 atoms, 5×5×5 k-mesh, bands at 4 k-points): 8 s on 4 vCPUs (AMD EPYC).", "Our DFT code, r²SCAN DFPT Γ-point phonons, permittivity and Born charges with their ground state (8 atoms, 5×5×5 k-mesh, further k-points of its own for the field's response): 18 s on 16 vCPUs (AMD EPYC).", "pydefect, finite-size charge corrections, 10 runs: 1 to 2 s each on 4 vCPUs (AMD EPYC), summing to 18 s.", "Its runs, timed or not, include those on the perfect crystal, and the semilocal search for the defect's structures."]}}